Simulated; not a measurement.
{"formula": "Fe5Ni3", "space_group": "Cmmm", "property": "surface energy and work function", "of": {"face": "(1 1 0)", "terminations": ["2 Fe, with Ni at 1.06 Å beneath it as cut", "Ni, with Fe at 0.25 Å beneath it as cut"]}, "method": {"name": "r²SCAN on a slab", "program": "dft", "known_error": "In our r²SCAN tests on four faces of Fe and Ni, work functions were 0.25 to 1.0 eV too low, and Fe's mean surface energy matched measurement; other magnets' are untested."}, "notes": ["The slab was started in the crystal's magnetic order, and no other was tried at the face.", "The surface stress is rough: in our test on one face of a metal, it went from 0.8 to 1.9 N/m with the mesh and the thickness.", "The moments are sizes, for each element's outermost atoms, however deep those lie. Each is within a sphere whose radius is about 0.4 of its atom's shortest bond, so a change in that bond at the face changes the value by that alone.", "The cut breaks 36.5 Fe–Ni (2.37 to 2.75 Å), 26.0 Fe–Fe (2.45 to 2.89 Å) and 5.2 Ni–Ni (2.68 Å) bonds per nm², for the two new faces together.", "The slab's two sides differ, so its energy and stress are their means, and any pair of numbers is in the order of the terminations.", "The slab is bare and stoichiometric. A learned potential (PET-OMat) chose its cut and starting positions, from which r²SCAN relaxed it, with its middle held. A reconstruction may have been missed, and no other thickness was tried.", "The remaining notes are on the crystal's structure and ground state.", "r²SCAN puts the magnetic metals Cr, Fe and Co too low in energy beside many of their compounds, so one that has been made can seem unstable, most of all where that element is among its competing phases.", "r²SCAN can give a metal moments that are too large, or that the real one lacks, and can choose the wrong order."], "caution": "The crystal's structure or ground state is in some doubt; see the notes after the results.", "structure": {"cell": {"a": 6.062, "b": 7.722, "c": 3.911}, "sites": [["Fe", "2a", 0, 0, 0], ["Fe", "4e", 0.25, 0.25, 0], ["Fe", "4j", 0, 0.2749, 0.5], ["Ni", "2b", 0.5, 0, 0], ["Ni", "4h", 0.2214, 0, 0.5]], "relaxed_in": "r²SCAN", "starting_structure": "a calculated one from the Alexandria database", "slab": {"atoms": 24, "thickness_A": 14.3, "surface_cell": {"a": 3.91, "b": 4.91, "gamma": 90.0}}}, "values": {"mean_surface_energy_J_per_m2": 2.48, "work_function_eV": [3.92, 4.2], "mean_tensile_surface_stress_averaged_over_directions_N_per_m": 1.6, "outer_atoms_move_out_from_slab_middle_A": [{"Fe": {"least": -0.16, "greatest": -0.05}}, {"Ni": -0.21}], "moment_within_spheres_of_topmost_atoms_μB": [{"Fe": 3.06, "Ni": 0.81}, {"Fe": 3.2, "Ni": 0.92}], "their_moment_within_spheres_in_the_crystal_μB": [{"Fe": 2.88, "Ni": 0.9}, {"Fe": 3.01, "Ni": 0.9}]}, "ground_state": {"method": "r²SCAN", "program": "dft", "energy_above_hull_meV_per_atom": 37, "magnetic_order": "ferromagnetic"}, "notes_on_the_results": {"notes": ["Another cut of this face gives 2.41 J/m², as the mean of its two sides.", "Another cut of this face gives 2.54 J/m².", "The remaining notes are on the crystal's structure and ground state.", "The crystal's relaxation moved far from the starting structure."]}, "run_times": {"this_property": ["The learned potential PET-OMat, first guess at the structure, which DFT may not use (8 atoms): 9 s on 4 vCPUs (AMD EPYC).", "The learned potential PET-OMat, screening and relaxations of candidate slabs, 3 runs (at most 96 atoms): from 35 s (1 face) to 4.4 min (12 faces) on 16 vCPUs (AMD EPYC), summing to 5.9 min.", "r²SCAN relaxation in a fixed cell, 2 runs (spin-polarised, cell with vacuum, 5 steps): 2.2 min (48 atoms, 32 k-points) and 3.0 min (24 atoms, 80 k-points) on 16 vCPUs.", "r²SCAN relaxation in a fixed cell (24 atoms, 64 k-points, spin-polarised, cell with vacuum, 5 steps): 6 s on one H100 GPU.", "r²SCAN single point, 4 runs (spin-polarised): from 26 s (8 atoms, 2,448 k-points) to 4.0 min (48 atoms, 72 k-points, cell with vacuum) on 16 vCPUs, summing to 7.8 min.", "r²SCAN single point, 2 runs (8 atoms, spin-polarised): 2.5 min (2,352 k-points) and 4.7 min (2,304 k-points) on 4 vCPUs (Intel Xeon).", "r²SCAN relaxation in a fixed cell, 2 runs (spin-polarised, cell with vacuum): 4.0 min (48 atoms, 40 k-points, 6 steps) and 5.5 min (24 atoms, 80 k-points, 14 steps) on 16 vCPUs (AMD EPYC).", "r²SCAN single point, 3 runs (spin-polarised): from 79 s (16 atoms, 1,176 k-points) to 3.1 min (48 atoms, 84 k-points, cell with vacuum) on 16 vCPUs (AMD EPYC), summing to 6.7 min.", "Together these used 9.8 vCPU-hours and 6 s of an H100.", "These runs were for 5 cuts of its faces together."]}}